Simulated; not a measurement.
{"formula": "LaIn2Sb", "space_group": "P4/mmm", "property": "plasma frequency and Fermi velocity", "method": {"name": "r²SCAN+rVV10", "program": "The DFT code and BoltzTraP2 26.3.1", "known_error": "In our tests on 28 metals, its plasma frequencies missed the measured ones by 13% in the median and were mostly too high, most of all in the magnets Fe and FeSn, at 1.7 and 2.6 times the measured."}, "notes": ["BoltzTraP2 interpolated the bands from 1144 irreducible k-points. The sums over the Fermi surface are at 300 K, without spin–orbit coupling. The plasma frequency is Drude's, unscreened. All electrons are taken to have one mean free path λ, which isn't calculated. Correlations that make electrons heavier are left out."], "values": {"plasma_frequency_eV": 6.22, "rms_fermi_velocity_1e5_m_per_s": 8.76, "resistivity_times_mean_free_path_1e-16_ohm_m2": 11.7, "lowest_plasma_frequency_eV": 5.99, "highest_plasma_frequency_eV": 6.66, "resistivity_times_mean_free_path_along_best_axis_1e-16_ohm_m2": 10.5, "resistivity_times_mean_free_path_along_worst_axis_1e-16_ohm_m2": 12.5}, "structure": {"cell": {"a": 4.688, "c": 4.95}, "sites": [["La", "1a", 0, 0, 0], ["In", "2e", 0, 0.5, 0.5], ["Sb", "1c", 0.5, 0.5, 0]], "relaxed_in": "r²SCAN+rVV10", "starting_structure": "a calculated one from the Alexandria database"}, "ground_state": {"method": "r²SCAN+rVV10", "program": "dft", "energy_above_hull_meV_per_atom": 70, "magnetic_order": "none"}, "notes_on_the_results": {"notes": ["The plasma frequency is 5.99 eV in the ab plane and 6.66 along c, with a root mean square of 6.22. On their own k-mesh, these sums have 0.52 states per eV and atom at the Fermi level.", "The resistivity times λ is 12.5 × 10⁻¹⁶ Ω m² in the ab plane and 10.5 along c, with a harmonic mean of 11.7."]}, "run_times": {"this_property": ["r²SCAN+rVV10 single point with band energies, 5 runs (4 atoms, 392 k-points): from 8 s (bands at 80 k-points) to 17 s (bands at 320 k-points) on 4 vCPUs (AMD EPYC), summing to 64 s.", "r²SCAN+rVV10 single point with band energies, 2 runs (4 atoms, 392 k-points): 4 s (bands at 448 k-points) and 10 s (bands at 1,144 k-points) on 16 vCPUs (AMD EPYC).", "BoltzTraP2, band interpolation and Boltzmann transport, 4 runs (4 atoms, 5 bands): from 13 s (80 irreducible k-points) to 19 s (1,144 irreducible k-points) on 4 vCPUs (AMD EPYC), summing to 64 s.", "Together these used 12 vCPU-minutes."]}}